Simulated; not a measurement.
{"formula": "RbCu2VS4", "space_group": "Ama2", "property": "relaxed structure and ground state", "method": {"name": "r²SCAN+D4", "program": "dft", "in_general": "The crystal is relaxed with density functional theory in a plane-wave PAW code, using r²SCAN+D4, with spin. That is r²SCAN, a meta-GGA functional, with the D4 correction for dispersion forces. DFT starts from a learned potential's guess (PET-MAD or PET-OMat) where that lies near the starting structure, and from the starting structure too where the guess goes far. A few collinear magnetic orders are tried wherever a moment survives, and the relaxation keeps the starting symmetry unless such an order lowers it. All this is at 0 K, for perfectly ordered crystals, without zero-point energy, spin–orbit coupling or a Hubbard U. D4 adds an attraction between pairs of atoms, whose strength goes by their elements, their numbers of neighbours and their estimated charges, and a term for triples. For many elements the pairs' strength can change abruptly with the number of neighbours, which put steps of up to 40 meV per atom in the energies of their measured crystals as we scaled the cells. Such steps turned up with Be, Na, Mg, K, Ca, Cr, Mn, Fe, Co, Ni, Rb, Sr, Tc, Ru, Pd, In, Sn, Cs, Ba, Eu, Re, Os, Tl and Pb, though seldom with some of them. Smaller ones, of up to about 7 meV per atom, also turned up with some of the other elements, most often Mo and W."}, "notes": ["The dispersion term of r²SCAN+D4 can change abruptly with an atom's number of neighbours. As we scaled measured crystals' cells, this put steps of up to 11 meV per atom in the energies of some with Rb. We didn't check this crystal or its elements' references for such a step. One could make its cell and energy wrong."], "structure": {"cell": {"a": 7.331, "b": 18.199, "c": 5.37}, "sites": [["Rb", "4b", 0.25, 0.1825, 0], ["Cu", "4a", 0, 0, 0.2655], ["Cu", "4b", 0.25, 0.395, 0.2474], ["V", "4b", 0.25, 0.3922, 0.7478], ["S", "4b", 0.25, 0.2971, 0.5101], ["S", "4b", 0.25, 0.4926, 0.5135], ["S", "8c", 0.0072, 0.3931, 0.9832]], "relaxed_in": "r²SCAN+D4", "starting_structure": "a measured one from the Crystallography Open Database", "before_relaxation": {"space_group": "Ama2", "cell": {"a": 7.382, "b": 18.187, "c": 5.413}, "sites": [["Rb", "4b", 0.25, 0.1822, 0], ["Cu", "4a", 0, 0, 0.2703], ["Cu", "4b", 0.25, 0.3943, 0.2479], ["V", "4b", 0.25, 0.3911, 0.7486], ["S", "4b", 0.25, 0.296, 0.5118], ["S", "4b", 0.25, 0.4924, 0.5159], ["S", "8c", 0.0076, 0.3908, 0.9807]]}}, "values": {"volume_Å3_per_atom": 22.39, "density_g_per_cm3": 3.63, "formation_energy_eV_per_atom": -0.969, "band_gap_eV": 1.28, "least_direct_gap_eV": 1.4, "magnetic_order": "none"}, "measured": ["Measured at an unlisted temperature: a = 7.382 Å, b = 18.187 Å and c = 5.413 Å (Tillinski et al., Acta Crystallographica C, 2001; COD 2011900). The relaxed volume is 1.4% smaller. In the measured cell, the relaxed fractional coordinates put every atom within 0.05 Å of its measured place."], "notes_on_the_results": {"notes": ["Relaxed RbCu₂VS₄: space group Ama2, 16 atoms in the primitive cell, 22.39 Å³ per atom, 3.63 g/cm³", "Neighbours: Rb has 9 S at 3.36 to 3.68 Å [2 more S at 4.23 Å]. Cu1 and Cu2 have 4 S at 2.27 to 2.28 Å and 2 V at 2.68 to 2.69 Å [CuS₄ tetrahedron, angles 103 to 118°]. V has 4 S (1 at 2.15, 2 at 2.18 and 1 at 2.22 Å) and 4 Cu (1 at 2.68 and 3 at 2.69 Å) [VS₄ tetrahedron]. S1 has 1 V at 2.15 Å, 1 Cu at 2.27 Å (V–S–Cu 75°) and 4 Rb (1 at 3.36, 1 at 3.44 and 2 at 3.68 Å). S2 has 1 V at 2.22 Å, 3 Cu at 2.28 Å and 1 Rb at 3.46 Å. S3 has 1 V at 2.18 Å, 2 Cu at 2.27 and 2.28 Å and 2 Rb at 3.49 and 3.63 Å. The shortest Cu–Cu distance is 3.67 Å.", "Formation energy: −0.969 eV per atom, from bcc Rb (space group Im-3m), fcc Cu (space group Fm-3m), bcc V (space group Im-3m) and orthorhombic S₈ (space group Fddd).", "Magnetism: no moments survive from a start with parallel spins.", "Band gap (r²SCAN+D4): 1.28 eV, indirect, from the zone-boundary point k = (0, 0.5, 0.5) to Γ. The least direct gap is 1.40 eV, at the zone-boundary point k = (0, 0.5, 0.5). Here k is in the reciprocal axes of the conventional cell."]}, "run_times": {"this_calculation": ["r²SCAN+D4 single point, 2 runs (16 atoms): 30 s (36 k-points, spin-polarised) and 39 s (135 k-points) on 4 vCPUs (Intel Xeon).", "r²SCAN+D4 relaxation (16 atoms, 36 k-points, 5 steps): 8 s on 16 vCPUs (AMD EPYC).", "r²SCAN+D4 single point with band energies, 2 runs (16 atoms, 36 k-points): 9 s (bands at 37 k-points) and 22 s (bands at 64 k-points) on 16 vCPUs (AMD EPYC).", "r²SCAN+D4 single point with band energies (16 atoms, 36 k-points, bands at 7 k-points): 20 s on 4 vCPUs (Intel Xeon).", "Together these used 16 vCPU-minutes."]}}